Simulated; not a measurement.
{"formula": "IrWSe4", "space_group": "Cm", "property": "effective masses", "method": {"name": "r²SCAN+rVV10 without spin–orbit coupling or phonons, as the bare bands' conductivity masses, averaged over each edge's carriers at 300 K", "program": "The DFT code and BoltzTraP2 26.3.1", "known_error": "We have no test on magnets, whose masses depend strongly on the functional."}, "notes": ["The layers lie in the bc plane.", "A carrier's mass is the harmonic mean over directions.", "The distance to the next band is the least at one k-point, among the states within 0.1 eV of the edge.", "The masses are averaged over magnetic domains.", "Spin–orbit coupling on its heavy atoms can change the masses markedly.", "The moments are held in their order, which a real crystal may have lost at 300 K. Another order, even of nearly the same energy, can halve or double a heavy mass.", "The remaining notes are on the crystal's structure and ground state.", "Without a U, the gap in r²SCAN+rVV10 of a compound with moments on an open d shell can be several times too narrow.", "With spin–orbit coupling a gap in r²SCAN+rVV10 is usually too narrow, so it needn't be nearer the real one than the gap without.", "The magnetic orders were compared without spin–orbit coupling, which is strong on W, and can change which is lowest.", "r²SCAN+rVV10 can choose the wrong magnetic order, or give one to a crystal that really has none."], "caution": "Some of these results are doubtful; see the notes after them.", "structure": {"cell": {"a": 12.803, "b": 3.531, "c": 5.861, "beta": 101.93}, "sites": [["Ir", "2a", 0, 0, 0], ["W", "2a", 0.4957, 0, 0.5969], ["Se", "2a", 0.1033, 0, 0.4168], ["Se", "2a", 0.3962, 0, 0.1508], ["Se", "2a", 0.635, 0, 0.9426], ["Se", "2a", 0.8585, 0, 0.6381]], "relaxed_in": "r²SCAN+rVV10", "starting_structure": "a calculated one from the Alexandria database"}, "values": {"electron_mass_mₑ": 2.0, "electron_masses_by_direction_mₑ": {"along c": 1.3, "along b": 1.8, "normal to the bc plane": 5.9}, "electron_mass_within_layers_mₑ": 1.5, "electron_density_of_states_mass_mₑ": 6.8, "effective_density_of_conduction_states_at_300_K_per_cm3": 4.4e+20, "distance_to_the_next_conduction_band_of_its_spin_eV": 0.03, "hole_mass_mₑ": 1.3, "hole_masses_by_direction_mₑ": {"along b": 0.61, "at 16° from c": 2.3, "at 16° from the normal to the bc plane": 5.2}, "hole_mass_within_layers_mₑ": 0.97, "hole_density_of_states_mass_mₑ": 2.8, "effective_density_of_valence_states_at_300_K_per_cm3": 1.2e+20, "distance_to_the_next_valence_band_of_its_spin_eV": 0.78}, "ground_state": {"method": "r²SCAN+rVV10", "program": "dft", "energy_above_hull_meV_per_atom": 101, "magnetic_order": "antiferromagnetic"}, "notes_on_the_results": {"notes": ["The gap of these bands, 0.57 eV, is well under HSE06's, 1.23, but HSE06 can overstate the gaps of such compounds, so either may be the nearer.", "The real crystal may be a metal, without these band edges.", "The magnetic cell is twice as large as the crystal's primitive cell. That folds the bands, so the next band can be the same one, brought from another wavevector."]}, "run_times": {"this_property": ["r²SCAN+rVV10 single point with band energies, 6 runs (12 atoms, 180 k-points, spin-polarised): from 23 s (bands at 1 k-point) to 97 s (bands at 320 k-points) on 16 vCPUs (AMD EPYC), summing to 6.7 min.", "BoltzTraP2, band interpolation and Boltzmann transport (12 atoms, 8 bands, 621 irreducible k-points): 9 s on 4 vCPUs (Intel Xeon).", "Together these used 1.8 vCPU-hours."]}}